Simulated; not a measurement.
{"formula": "Sr13Si14O", "space_group": "C2/m", "property": "band gap", "method": {"name": "HSE06, without phonons or spin–orbit coupling", "program": "dft", "known_error": "In our tests HSE06 closed several narrow gaps, of up to 0.3 eV, and an optical one of 0.75 eV. A zero can also be false where the real crystal has a lower symmetry."}, "notes": ["The calculation keeps the crystal's symmetry, so it could miss a gap that needs orbitals or charges to order, or atoms to pair."], "structure": {"cell": {"a": 22.078, "b": 4.828, "c": 16.876, "beta": 125.16}, "sites": [["Sr", "2a", 0, 0, 0], ["Sr", "4i", 0.31, 0, 0.1115], ["Sr", "4i", 0.3097, 0, 0.3574], ["Sr", "4i", 0.3175, 0, 0.6091], ["Sr", "4i", 0.3484, 0, 0.8845], ["Sr", "4i", 0.4976, 0, 0.1491], ["Sr", "4i", 0.4983, 0, 0.38], ["Si", "4i", 0.0634, 0, 0.3096], ["Si", "4i", 0.0667, 0, 0.5505], ["Si", "4i", 0.0695, 0, 0.7902], ["Si", "4i", 0.1299, 0, 0.2376], ["Si", "4i", 0.1318, 0, 0.9608], ["Si", "4i", 0.1363, 0, 0.4833], ["Si", "4i", 0.1421, 0, 0.725], ["O", "2b", 0, 0.5, 0]], "relaxed_in": "r²SCAN", "starting_structure": "a guess, made by putting other elements into another crystal's structure, and relaxing or resizing it with learned potentials"}, "values": {"band_gap_eV": 0.0}, "ground_state": {"method": "r²SCAN", "program": "dft", "energy_above_hull_meV_per_atom": 6, "band_gap_eV": 0.0, "magnetic_order": "none"}, "run_times": {"this_property": ["HSE06 single point with band energies (28 atoms, 16 k-points, bands at 11 k-points): 6.8 min on 32 vCPUs (AMD EPYC)."]}}